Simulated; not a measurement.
{"case": "Al in place of Si at the interface of NiSi₂(111) on Si(111), type B", "method": "The results below are calculated by density functional theory, and not measured. Each follows the name of its functional. The learned potential PET-MAD relaxed 189 starting structures. From its lowest and displacements of the best, r²SCAN in our DFT code (PAW, 500 eV, Gaussian smearing of 0.1 eV) relaxed 12 to 0.02 eV/Å on a shifted 3×3 k-mesh, and gave the listed sites' values on 6×6. The slab has a dipole correction. Its two ends are held, at the distance that PET-MAD's relaxation or else the clean cell gave, unless r²SCAN's stress across it was over 0.3 GPa and so reset that. HSE06, also in our DFT code, ran on the whole cell at r²SCAN's structures. Its value is its difference from r²SCAN on 4×4, added to r²SCAN's. Taking that on 3×3 instead moves the energies and shifts that are given by up to 0.04 eV. For 2 of HSE06's sites our DFT code warned that a state with a gap or unpaired electrons might lie lower, which wasn't pursued. Band edges are the bulk crystal's in the same functional, placed in the cell by the potential at its atoms. For the lower density, only each region's lowest site, and any undistorted rival of a distorted one, were relaxed again by r²SCAN in a wider cell, with spin where they had it and values on 3×3. The meshes leave a change of under about 0.03 eV between the densities unresolved. A site has spin only where a moment is given. Nothing has spin–orbit coupling.", "check_against_measurements": "This method failed its check against measurements: r²SCAN missed 14 segregation and partition energies at silicides and germanides by 0.46 eV (root mean square), against 0.28 eV for guessing zero, though nearly all of those rest on one study each and about half weren't at equilibrium. Its shifts at the lowest site missed 22 measured changes in the effective barrier, mostly at unknown densities of dopant, by 0.26 eV, against 0.29 eV for guessing no change, and had the right sign for only 11 of the 15 that were 0.1 eV or more. No measurement tested the segregation energy from the semiconductor's interior, which site is lowest, the barriers themselves, or any value in HSE06 or at the lower density.", "numerical_checks": "In 24 cases at contacts, r²SCAN single points in VASP came within 0.08 eV of our DFT code's for one segregation energy each and any shift, and a finer k-mesh moved those by up to 0.04 eV. A longer search found no lower site for that energy but for a form of Se in Si that only a dense sheet can take. A slab thinner by a fifth moved four dopants' energies at one contact by up to 0.07 eV from the semiconductor's interior and 0.13 eV from the metal's.", "limits": "This is one ordered interface at 0 K, with one dopant atom in each cell. It has no steps, dislocations, vacancies, clusters or second phases, which can dominate a real sample, and nothing tests whether so much of the dopant would dissolve.", "interface": "Calculated figures here are r²SCAN's, unless another method is named. NiSi₂ (fluorite type, space group Fm-3m, with a = 5.39 Å before straining) is laid with its (111) face on Si(111), and its [−1 0 1] direction along the semiconductor's [1 0 −1]. The semiconductor has r²SCAN's own lattice, and the contact is strained to fit it, by +1.1% both along that direction and across it. That leaves it under a mean tension of 2.2 GPa, which a relaxed film lacks. That stress lowers a dopant's energy inside the contact by about 0.07 eV for each 5 Å³ that it adds, and does the opposite for one that shrinks the crystal. The Si ends in a plane of 4 Si. The next plane has 4 Si, and the one over it 4 Ni. The bonds from the semiconductor to the contact, up to 1.2 times the sum of the covalent radii, are 4 Si–Si of 2.36 Å. In type B the silicide is turned by 180° about the normal. Each Ni atom at the interface has seven Si neighbours. The slab has 29 Å of the semiconductor under 14 Å of the contact. The contact's far face is held on the strained crystal's sites, and is bare. Hydrogen closes every bond of the semiconductor's far face. The learned potential PET-MAD searched over where each crystal ends and how the two lie, with single atoms of Ni and Si added or removed, and r²SCAN relaxed 3 of its lowest structures. The lowest with no twin inside the Si was taken. Short anneals with that potential then found no lower arrangement of the same atoms. The search may have missed a lower structure, and kept only abrupt ones, so any mixing or further reaction of the two crystals is left out. The structure wasn't compared with a measured one.", "definitions": "The segregation energy is that of the cell with Al on the lowest site found at the interface, less that with it on the lowest found in one side's interior, both in place of Si. It is negative where the dopant prefers the interface, which reaches from about 4.5 Å under the boundary to 3.4 Å over it. The boundary is the height at which Si, below, meets NiSi₂. The energies in sites count from that lowest site at the interface. Every cell is neutral and has one dopant, so in an interior too the dopants form a sheet. Its carriers can pass to the other side, 1 to 2 nm away, so that reference isn't a bulk crystal's at a set Fermi level. The shift is the doped cell's barrier for electrons less the clean cell's, from the electrostatic potential at the deep atoms of each side, so that it includes any band bending in the first 1 to 2 nm. The barrier for holes changes by as much the other way. A barrier lies between the Fermi level and a band edge of bulk Si, and is negative where the Fermi level is in that band. Al was also tried in place of Ni or as an interstitial, with DFT only where the potential put that near the lowest. Sites that replace different atoms are compared at the chemical potentials that the crystals Si and NiSi₂ set.", "warnings": ["Some of these results are doubtful; see the notes after them."], "dopant_density_in_1e14_per_cm2": 1.95, "segregation_energy_eV": {"from the interior of Si": {"r2SCAN": -1.51, "HSE06": -1.73}, "from the interior of NiSi₂": {"r2SCAN": 0.47, "HSE06": 0.51}}, "electron_barrier_shift_eV": {"r2SCAN": 0.05, "HSE06": 0.15}, "lowest_site_at_the_interface": {"relaxed_in": "r2SCAN", "place": "the third atomic layer of NiSi₂", "sort": "in place of Si", "height_over_the_boundary_A": 2.6, "neighbours": "4 Ni at 2.35 to 2.49 Å and 3 Si at 2.62 Å", "replaces_atom": 82}, "partition_energy_eV": {"inside NiSi₂ less inside Si": {"r2SCAN": -1.99, "HSE06": -2.24}}, "barriers_eV": {"r2SCAN": {"clean": {"for electrons": 0.69, "for holes": 0.09}, "doped": {"for electrons": 0.74, "for holes": 0.04}}, "HSE06": {"clean": {"for electrons": 0.87, "for holes": 0.28}, "doped": {"for electrons": 1.02, "for holes": 0.13}}}, "at_a_lower_density_in_r2SCAN": {"dopant_density_in_1e14_per_cm2": 0.49, "segregation_energy_eV": {"from the interior of Si": -1.56, "from the interior of NiSi₂": 0.44}, "electron_barrier_shift_eV": 0.02, "neighbours_at_the_interface": "4 Ni at 2.36 to 2.49 Å and 3 Si at 2.62 Å"}, "sites": [{"relaxed_in": "r2SCAN", "place": "the interior of Si", "sort": "in place of Si", "height_over_the_boundary_A": -14.6, "neighbours": "4 Si at 2.42 to 2.43 Å", "replaces_atom": 36, "counts_as_the_interface": false, "energy_eV": {"r2SCAN": 1.51, "HSE06": 1.73}, "raises_the_upper_ends_levels_against_the_lowers_by_eV": {"r2SCAN": -0.17}}, {"relaxed_in": "r2SCAN", "place": "the sixth atomic layer of Si", "sort": "in place of Si", "height_over_the_boundary_A": -8.3, "neighbours": "4 Si at 2.41 to 2.43 Å", "replaces_atom": 40, "counts_as_the_interface": false, "energy_eV": {"r2SCAN": 1.51}, "raises_the_upper_ends_levels_against_the_lowers_by_eV": {"r2SCAN": -0.11}}, {"relaxed_in": "r2SCAN", "place": "the third atomic layer of Si", "sort": "in place of Si", "height_over_the_boundary_A": -4.3, "neighbours": "4 Si at 2.40 to 2.43 Å", "replaces_atom": 43, "counts_as_the_interface": true, "energy_eV": {"r2SCAN": 1.47, "HSE06": 1.65}, "electron_barrier_shift_eV": {"r2SCAN": 0.07, "HSE06": 0.24}}, {"relaxed_in": "r2SCAN", "place": "the first atomic layer of Si", "sort": "in place of Si", "height_over_the_boundary_A": -1.2, "neighbours": "4 Si at 2.39 to 2.44 Å", "replaces_atom": 78, "counts_as_the_interface": true, "energy_eV": {"r2SCAN": 1.37}, "electron_barrier_shift_eV": {"r2SCAN": 0.06}}, {"relaxed_in": "r2SCAN", "place": "the first atomic layer of NiSi₂", "sort": "in place of Si", "height_over_the_boundary_A": 1.1, "neighbours": "4 Si at 2.42 to 2.65 Å and 3 Ni at 2.46 Å", "replaces_atom": 79, "counts_as_the_interface": true, "energy_eV": {"r2SCAN": 0.51}, "electron_barrier_shift_eV": {"r2SCAN": 0.07}}, {"relaxed_in": "r2SCAN", "place": "the third atomic layer of NiSi₂", "sort": "in place of Si", "height_over_the_boundary_A": 2.6, "neighbours": "4 Ni at 2.35 to 2.49 Å and 3 Si at 2.62 Å", "replaces_atom": 82, "counts_as_the_interface": true, "energy_eV": {"r2SCAN": 0.0, "HSE06": 0.0}, "electron_barrier_shift_eV": {"r2SCAN": 0.05, "HSE06": 0.15}}, {"relaxed_in": "r2SCAN", "place": "the interior of NiSi₂", "sort": "in place of Si", "height_over_the_boundary_A": 7.3, "neighbours": "4 Ni at 2.38 to 2.40 Å and 3 Si at 2.69 Å", "replaces_atom": 105, "counts_as_the_interface": false, "energy_eV": {"r2SCAN": -0.44}}, {"relaxed_in": "r2SCAN", "place": "the interior of NiSi₂", "sort": "in place of Si", "height_over_the_boundary_A": 8.8, "neighbours": "4 Ni at 2.38 to 2.40 Å and 4 Si at 2.67 to 2.69 Å", "replaces_atom": 109, "counts_as_the_interface": false, "energy_eV": {"r2SCAN": -0.47, "HSE06": -0.51}}], "change_in_an_electrons_potential_energy": {"about": "In r²SCAN, with the dopant on that lowest site: the median over the other atoms in slices of 4 Å, against the deep atoms of Si.", "height_over_the_boundary_A": [-30, -27, -22, -17, -14, -10, -6, -2, 2, 6, 10, 14], "eV": [0.0, 0.0, 0.0, 0.0, 0.01, 0.02, 0.03, 0.05, 0.16, -0.01, -0.06, -0.05]}, "structures": {"about": "Cartesian positions in Å, both relaxed in r²SCAN. The doped one has the lowest site at the interface, and began from PET-MAD's relaxed structure. Atoms count from 1.", "cell": [[7.6993, 0.0, 0.0], [-3.8496, 6.6678, 0.0], [0.0, 0.0, 59.7085]], "boundary_z": 38.21, "held_atoms": [1, 2, 8, 9, 15, 16, 22, 23, 29, 30, 31, 32, 111, 113, 114, 121, 123, 124, 131, 133, 134, 141, 143, 144], "clean": ["Si 3.845 2.228 7.995", "Si 5.770 3.340 8.754", "Si -1.931 3.341 11.108", "Si -0.007 4.453 11.895", "Si -0.009 4.453 14.251", "Si 1.916 5.565 15.037", "Si 1.914 5.565 17.394", "Si 1.922 5.563 7.995", "Si -0.003 0.006 8.755", "Si 7.693 0.007 11.109", "Si 1.918 1.119 11.895", "Si 1.916 1.119 14.252", "Si 3.841 2.231 15.037", "Si 3.839 2.231 17.394", "Si -0.003 2.229 7.996", "Si 1.921 3.341 8.756", "Si 1.919 3.341 11.110", "Si 3.843 4.453 11.896", "Si 3.841 4.453 14.252", "Si -1.934 5.565 15.037", "Si -1.935 5.565 17.394", "Si -1.929 5.562 7.995", "Si 3.846 0.006 8.754", "Si 3.843 0.007 11.109", "Si 5.767 1.119 11.895", "Si 5.766 1.119 14.251", "Si -0.009 2.231 15.037", "Si -0.011 2.231 17.394", "H 3.842 2.230 6.500", "H 1.920 5.561 6.500", "H 0.000 2.229 6.501", "H -1.929 5.562 6.500", "Si 7.688 0.009 18.180", "Si 7.686 0.010 20.537", "Si 1.911 1.121 21.322", "Si 1.910 1.122 23.679", "Si 3.834 2.234 24.465", "Si 3.832 2.234 26.822", "Si 5.756 3.346 27.607", "Si 5.755 3.346 29.964", "Si -0.020 4.458 30.750", "Si -0.023 4.459 33.107", "Si 1.902 5.571 33.892", "Si 5.763 3.343 18.180", "Si -1.938 3.343 20.537", "Si -0.013 4.455 21.322", "Si -0.015 4.456 23.679", "Si 1.909 5.567 24.465", "Si 1.907 5.568 26.822", "Si 7.681 0.012 27.607", "Si 7.680 0.012 29.964", "Si 1.905 1.124 30.750", "Si 1.902 1.125 33.107", "Si 3.826 2.237 33.892", "Si 3.839 0.009 18.180", "Si 3.837 0.010 20.537", "Si 5.761 1.121 21.322", "Si 5.759 1.122 23.679", "Si -0.016 2.233 24.465", "Si -0.018 2.234 26.822", "Si 1.907 3.346 27.607", "Si 1.905 3.346 29.964", "Si 3.829 4.458 30.750", "Si 3.827 4.459 33.107", "Si -1.948 5.571 33.892", "Si 1.914 3.343 18.180", "Si 1.912 3.344 20.536", "Si 3.836 4.455 21.322", "Si 3.834 4.456 23.679", "Si -1.941 5.567 24.465", "Si -1.943 5.568 26.822", "Si 3.831 0.012 27.607", "Si 3.830 0.012 29.964", "Si 5.754 1.124 30.750", "Si 5.752 1.125 33.107", "Si -0.023 2.237 33.892", "Si 1.907 5.567 36.251", "Si 7.682 0.010 37.032", "Si 7.652 0.027 39.392", "Ni 1.877 5.584 40.234", "Si 1.863 5.592 42.462", "Si 1.875 1.140 40.777", "Ni -0.063 4.481 43.215", "Si 3.831 2.233 36.251", "Si 5.757 3.344 37.032", "Si 5.728 3.361 39.393", "Ni 3.802 2.250 40.234", "Si 3.788 2.258 42.462", "Si -0.050 4.474 40.777", "Ni 1.862 1.147 43.215", "Si -1.943 5.567 36.251", "Si 3.832 0.010 37.032", "Si 3.803 0.027 39.393", "Ni -1.973 5.584 40.235", "Si -1.987 5.591 42.462", "Si 5.725 1.140 40.777", "Ni 3.787 4.481 43.215", "Si -0.018 2.233 36.251", "Si 1.907 3.344 37.032", "Si 1.878 3.361 39.392", "Ni -0.048 2.250 40.234", "Si -0.062 2.258 42.462", "Si 3.800 4.474 40.777", "Ni 5.712 1.147 43.215", "Si 5.732 1.135 45.525", "Si 1.866 3.367 43.935", "Ni 3.811 0.021 46.274", "Si 3.834 0.008 48.603", "Si -0.035 2.242 47.041", "Ni -1.935 5.562 49.360", "Si -1.929 5.558 51.691", "Si 5.766 1.115 50.157", "Ni 3.845 4.446 52.450", "Si 3.846 0.001 53.209", "Si 3.808 4.469 45.525", "Si 3.790 0.034 43.935", "Ni 1.886 3.355 46.274", "Si 1.909 3.342 48.603", "Si -1.960 5.576 47.041", "Ni -0.011 2.228 49.360", "Si -0.004 2.224 51.691", "Si 3.842 4.449 50.157", "Ni 5.770 1.112 52.450", "Si 1.921 3.335 53.209", "Si 1.883 1.135 45.525", "Si 5.715 3.368 43.935", "Ni 7.661 0.022 46.274", "Si 7.684 0.008 48.603", "Si 3.814 2.242 47.041", "Ni 1.914 5.561 49.360", "Si 1.920 5.558 51.691", "Si 1.917 1.115 50.157", "Ni -0.004 4.446 52.450", "Si 7.695 0.001 53.209", "Si -0.042 4.468 45.525", "Si 7.640 0.033 43.935", "Ni 5.736 3.355 46.274", "Si 5.759 3.342 48.603", "Si 1.890 5.576 47.041", "Ni 3.839 2.228 49.360", "Si 3.845 2.224 51.691", "Si -0.008 4.449 50.157", "Ni 1.921 1.112 52.450", "Si 5.771 3.335 53.209"], "doped": ["Si 3.845 2.228 7.972", "Si 5.770 3.340 8.731", "Si -1.931 3.341 11.086", "Si -0.007 4.453 11.873", "Si -0.009 4.453 14.229", "Si 1.915 5.565 15.014", "Si 1.913 5.566 17.371", "Si 1.922 5.563 7.973", "Si -0.003 0.006 8.732", "Si 7.693 0.007 11.086", "Si 1.918 1.119 11.873", "Si 1.916 1.119 14.229", "Si 3.840 2.231 15.015", "Si 3.838 2.232 17.371", "Si -0.003 2.229 7.973", "Si 1.921 3.341 8.734", "Si 1.919 3.341 11.088", "Si 3.843 4.453 11.873", "Si 3.841 4.453 14.229", "Si -1.935 5.565 15.015", "Si -1.937 5.566 17.372", "Si -1.929 5.562 7.972", "Si 3.846 0.006 8.732", "Si 3.843 0.007 11.086", "Si 5.768 1.119 11.872", "Si 5.766 1.119 14.229", "Si -0.010 2.231 15.015", "Si -0.012 2.232 17.372", "H 3.842 2.230 6.477", "H 1.920 5.561 6.478", "H 0.000 2.229 6.479", "H -1.929 5.562 6.477", "Si 7.687 0.010 18.157", "Si 7.684 0.011 20.514", "Si 1.909 1.122 21.300", "Si 1.906 1.124 23.657", "Si 3.830 2.235 24.443", "Si 3.827 2.237 26.800", "Si 5.751 3.349 27.585", "Si 5.748 3.351 29.941", "Si -0.028 4.463 30.728", "Si -0.033 4.466 33.086", "Si 1.892 5.579 33.866", "Si 5.762 3.344 18.157", "Si -1.940 3.344 20.514", "Si -0.016 4.456 21.300", "Si -0.019 4.458 23.657", "Si 1.905 5.569 24.442", "Si 1.902 5.571 26.799", "Si 7.676 0.015 27.585", "Si 7.672 0.017 29.943", "Si 1.897 1.129 30.726", "Si 1.893 1.133 33.082", "Si 3.815 2.244 33.872", "Si 3.837 0.010 18.157", "Si 3.835 0.011 20.514", "Si 5.759 1.123 21.300", "Si 5.756 1.124 23.657", "Si -0.019 2.235 24.443", "Si -0.022 2.237 26.800", "Si 1.902 3.349 27.586", "Si 1.898 3.352 29.942", "Si 3.823 4.463 30.728", "Si 3.818 4.466 33.085", "Si -1.958 5.580 33.872", "Si 1.912 3.344 18.157", "Si 1.910 3.344 20.514", "Si 3.834 4.456 21.300", "Si 3.831 4.458 23.657", "Si -1.944 5.569 24.443", "Si -1.947 5.571 26.800", "Si 3.826 0.015 27.586", "Si 3.823 0.017 29.943", "Si 5.747 1.130 30.728", "Si 5.742 1.134 33.085", "Si -0.032 2.243 33.871", "Si 1.894 5.578 36.222", "Si 7.662 0.019 37.017", "Si 7.661 0.040 39.379", "Ni 1.877 5.590 40.202", "Si 1.870 5.585 42.436", "Al 1.877 1.144 40.792", "Ni -0.055 4.477 43.196", "Si 3.813 2.243 36.231", "Si 5.743 3.355 36.996", "Si 5.728 3.364 39.353", "Ni 3.845 2.280 40.200", "Si 3.787 2.244 42.435", "Si -0.046 4.480 40.740", "Ni 1.868 1.142 43.282", "Si -1.955 5.583 36.231", "Si 3.825 0.019 37.017", "Si 3.790 0.039 39.379", "Ni -1.974 5.540 40.197", "Si -1.979 5.598 42.434", "Si 5.727 1.143 40.742", "Ni 3.791 4.476 43.196", "Si -0.026 2.242 36.231", "Si 1.893 3.363 37.017", "Si 1.876 3.353 39.380", "Ni -0.089 2.279 40.196", "Si -0.043 2.246 42.433", "Si 3.799 4.481 40.743", "Ni 5.719 1.137 43.197", "Si 5.736 1.126 45.506", "Si 1.870 3.369 43.932", "Ni 3.823 0.012 46.279", "Si 3.838 0.005 48.606", "Si -0.036 2.241 47.034", "Ni -1.934 5.559 49.357", "Si -1.929 5.558 51.691", "Si 5.767 1.115 50.156", "Ni 3.845 4.446 52.450", "Si 3.846 0.001 53.209", "Si 3.808 4.466 45.504", "Si 3.801 0.027 43.931", "Ni 1.889 3.362 46.280", "Si 1.910 3.346 48.605", "Si -1.959 5.571 47.035", "Ni -0.009 2.227 49.355", "Si -0.004 2.224 51.691", "Si 3.844 4.448 50.156", "Ni 5.770 1.112 52.450", "Si 1.921 3.335 53.209", "Si 1.886 1.131 45.549", "Si 5.722 3.361 43.904", "Ni 7.656 0.012 46.281", "Si 7.680 0.004 48.606", "Si 3.817 2.240 47.034", "Ni 1.915 5.561 49.371", "Si 1.920 5.558 51.691", "Si 1.918 1.114 50.152", "Ni -0.004 4.446 52.450", "Si 7.695 0.001 53.209", "Si -0.036 4.466 45.505", "Si 7.642 0.026 43.932", "Ni 5.740 3.350 46.255", "Si 5.760 3.341 48.594", "Si 1.890 5.574 47.052", "Ni 3.841 2.228 49.356", "Si 3.845 2.224 51.691", "Si -0.008 4.447 50.156", "Ni 1.921 1.112 52.450", "Si 5.771 3.335 53.209"]}, "notes_on_the_results": {"warnings": ["In r²SCAN the Fermi level of the doped cell lies at or past a band edge of Si. Carriers then limit the shift, which depends on the method's gap and the slab's thickness.", "In r²SCAN Al lies lower inside NiSi₂ than on any site that was found at the interface."]}, "run_times": ["r²SCAN relaxation in our DFT code, 13 runs (144 atoms): 118 to 285 s each on 16 vCPUs (AMD EPYC).", "search of the dopant's sites with the learned potential PET-MAD (144 atoms): 380 s on 16 vCPUs (Intel Xeon).", "r²SCAN single point in our DFT code, 22 runs (144 atoms): 90 to 495 s each on 16 vCPUs (AMD EPYC).", "HSE06 single point in our DFT code, 10 runs (144 atoms): 185 to 756 s each on 32 vCPUs (AMD EPYC).", "r²SCAN relaxation in our DFT code, 4 runs (576 atoms): 542 to 2,345 s each on 60 vCPUs (AMD EPYC, Intel Xeon).", "r²SCAN single point in our DFT code, 4 runs (576 atoms): 713 to 1,045 s each on 60 vCPUs (AMD EPYC, Intel Xeon).", "r²SCAN band edges of a bulk crystal in our DFT code, 2 runs (2 atoms): 5 s each on 16 vCPUs (AMD EPYC).", "HSE06 band edges of a bulk crystal in our DFT code (2 atoms): 7 s on 16 vCPUs (AMD EPYC)."]}